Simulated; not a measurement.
{"formula": "MgRhBi2", "space_group": "P-3m1", "property": "Bader charges", "method": {"name": "r²SCAN, with Bader's analysis of the density", "program": "our DFT code", "known_error": "In our tests on over 100 crystals, our DFT code's and VASP's mean charges of an element differed by 0.01 e in the median, and by about 0.3 e at most, in perchlorates, where our DFT code's match a calculation with all the electrons."}, "notes": ["A Bader charge is not an oxidation state: in a salt it's usually smaller, and in an alloy it also counts how the atoms share the space.", "Our own script averages the atoms' charges, and gives any maximum of the density on a bond between two like atoms of a non-metal or metalloid to those atoms.", "Electrons between the atoms, as in an electride, count as an atom's unless the density has a maximum there.", "The values leave out spin–orbit coupling."], "values": {"mean_charges_e": {"Mg": 1.53, "Rh": -0.93, "Bi": -0.3}, "mean_basin_volumes_Å3": {"Mg": 7.1, "Rh": 22.7, "Bi": 33.0}}, "structure": {"cell": {"a": 4.469, "c": 5.54}, "sites": [["Mg", "1a", 0, 0, 0], ["Rh", "1b", 0, 0, 0.5], ["Bi", "2d", "1/3", "2/3", 0.2962]], "relaxed_in": "r²SCAN", "starting_structure": "a calculated one from the Alexandria database"}, "ground_state": {"method": "r²SCAN", "program": "our DFT code", "energy_above_hull_meV_per_atom": 11, "magnetic_order": "none"}, "run_times": {"this_property": ["Our DFT code, r²SCAN single point with Bader charges (4 atoms, 2,304 k-points): 21 s on 4 vCPUs (AMD EPYC)."]}}